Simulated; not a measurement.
{"step": "H in the N vacancy → the vacancy + H on a nearby anion, in a cell of charge +2", "site": "a vacancy of N", "place": "0.8 Å into the GaN from interface 2, the N face, (000-1), of GaN under Si₃N₄", "stack": "Si₃N₄ on the polar faces of GaN", "series": ["the reactions of one N vacancy (at N2, a vacancy of N) in a stack of Si₃N₄ on the polar faces of GaN, by the reagent", "the step H in the N vacancy → the vacancy + H on a nearby anion, in a cell of charge +2, at the N vacancy of GaN in a stack of Si₃N₄ on the polar faces of GaN, by its depth at interface 2, the N face, (000-1), of GaN under Si₃N₄"], "model": "The clean cell has 292 atoms and is 11.5 × 11.5 Å in the plane. It repeats 12 Å of GaN and 11 Å of amorphous Si₃N₄, with no vacuum. In the plane the GaN has r²SCAN's lattice constant (a = 3.184 Å). The film is one small network of about 3.0 g/cm³, which stands in for the glass. 10% of its atoms are H, which its band edges and permittivity leave out. Interface 1 has 13 Ga–N bonds to the film. Interface 2 has seven N–Si bonds to the film, with three threefold N atoms left unbonded to it. Both faces' bonding was chosen by counting electrons, to fill every bond and to offset the crystal's polarisation. In r²SCAN the highest filled level, which lies mostly on N in the film, is 0.4 eV over the channel's valence edge. The cell has one twofold N atom, five fourfold N atoms and one fivefold Si atom. The cell is one of 48 networks that were annealed by switching bonds under a model of springs, with 21 H atoms on chosen sorts of site. The learned potential PET-MAD relaxed the lowest, and r²SCAN chose among eight for a low energy, a clean gap, a small field in the channel and a usual density. The cell was aged until 47 anneals and pushes with PET-MAD proposed nothing that r²SCAN put 0.01 eV lower. r²SCAN then relaxed its atoms and its period. A real interface has many local structures, and this is only one.", "method": "Plane-wave PAW DFT in our DFT code, with waves that fade out about a cutoff of 510 eV and end at 561, the one k-point (¼, ¼, ¼) and 0.01 eV of Gaussian smearing. A model of springs sketched routes for this step, with its possible partners and the sides from which they meet. A learned potential followed those, and proposed 4 routes. The meta-GGA r²SCAN took a single point at each one's top, and relaxed the ends of each, with all atoms free in a fixed lattice. It ran a climbing-image nudged elastic band of five inner images on 3 of them, and the one with about the lowest top is given, with a preference for the named bonds and for low ends. That path dipped under an end, so it was run again from the dip. The screened hybrid HSE06 then relaxed that route's ends and band again. The values in the double range-separated hybrid HISS are single points on HSE06's structures. A charge's periodic images are removed by this study's own solution of Komsa and Pasquarello's model for layered dielectrics. A band edge is the bulk's in the same functional, lined up by the potential in its layer. Every functional's start, top and end were solved with a search for lower electronic states. This is one step at one site of one model, and another mechanism can be lower. The energies have no vibrations, tunnelling or temperature.", "known_errors": "Against 10 measured activation energies of H₂'s reaction with dangling bonds and of the H's loss, with zero-point terms, HSE06 was 0.35 eV off on average (16% of their size). That missed our marks, but beat predicting no change between like cases. The others' mean misses were: HISS 0.36 eV (17%), r²SCAN 0.39 eV (18%). At the Si and Ge of a channel, its barriers counted from H₂ in the gas were on average 0.33 eV too low (21%), and its energies to free an H atom 0.48 eV too high (18%). Some of the measured barriers count from H₂ dissolved in the oxide, which could move that first error by 0.1 eV (6%) either way. Those are all in Si, SiGe, SiC or SiO₂, and no other material's, passivant's or step's energy was checked. In 162 cases drawn at random, a wider search from another seed found a top over 0.1 eV lower in r²SCAN for 11, by up to 1.05 eV (65% of its barrier). In 124 cases, VASP's r²SCAN barrier on the same structures differed by 0.01 eV on average (0.9%).", "conventions": "The reaction energy is the end's less the start's. Each is this route's own local minimum, with the reactants or the products side by side, and their lowest form can lie well under it. Atoms keep their numbers in the clean stack, but for added ones and the site's own H, which follow those, and z runs across the layers. Each near atom is given in one periodic image, so a bond may cross the cell's edge. An IAO charge is an atom's charge in our DFT code's intrinsic atomic orbitals. This thin cell's gap is wider than the bulk's, so it can hold a carrier on atoms that it would leave in a thick layer.", "bonds_in_HSE06": {"broken": ["Ga28–H293", "Si192–H293"], "formed": ["N5–H293", "Ga28–Si192"]}, "barrier_eV": {"HSE06": 1.85, "HISS": 2.13, "r²SCAN": 1.8}, "reverse_barrier_eV": {"HSE06": 3.59, "HISS": 3.76, "r²SCAN": 3.43}, "reaction_energy_eV": {"HSE06": -1.73, "HISS": -1.63, "r²SCAN": -1.64}, "agreement_of_the_functionals": {"spread_of_the_barrier": "0.33 eV, or 18% of HSE06's barrier", "all_give_the_reaction_energy_one_sign": true}, "paths": {"HSE06": {"distance_along_it_angstrom": [0.0, 0.49, 1.13, 1.67, 2.32, 3.02, 3.71], "uncorrected_energy_eV": [0.0, 0.14, 0.98, 1.85, -0.04, -1.39, -1.74], "lengths_angstrom": {"N5–H293": [3.25, 2.86, 2.25, 1.67, 1.06, 1.03, 1.02], "Ga28–Si192": [3.06, 3.04, 2.96, 2.84, 2.72, 2.68, 2.72], "Ga28–H293": [1.93, 1.95, 2.14, 2.38, 2.78, 3.38, 3.9], "Si192–H293": [1.64, 1.64, 1.7, 1.94, 2.38, 2.8, 3.26], "N254–H293": [2.65, 2.51, 2.25, 2.15, 2.13, 2.14, 2.45]}}, "r²SCAN": {"distance_along_it_angstrom": [0.0, 0.56, 1.14, 1.67, 2.39, 2.97, 3.67], "uncorrected_energy_eV": [0.0, 0.2, 1.03, 1.8, -0.22, -1.29, -1.65], "lengths_angstrom": {"N5–H293": [3.25, 2.78, 2.23, 1.68, 1.05, 1.03, 1.02], "Ga28–Si192": [3.05, 3.03, 2.94, 2.81, 2.69, 2.67, 2.7], "Ga28–H293": [1.91, 1.96, 2.16, 2.41, 2.87, 3.38, 3.9], "Si192–H293": [1.64, 1.65, 1.71, 1.94, 2.42, 2.79, 3.26], "N254–H293": [2.65, 2.48, 2.25, 2.13, 2.1, 2.13, 2.45]}}}, "hydrogen's_vibrations_in_r²SCAN": {"moving_atoms_with_all_others_held": ["H293"], "harmonic_modes_per_cm": {"start": [789, 954, 1460], "top": ["1313i", 836, 1122], "end": [925, 1001, 3280]}, "zero_point_energy_to_add_eV": {"barrier": {"H": -0.077, "D": -0.055}, "reverse_barrier": {"H": -0.201, "D": -0.142}, "reaction_energy": {"H": 0.124, "D": 0.088}}}, "rates": {"about": "Estimates as (kT/h) exp(−barrier/kT), with any zero-point term above, and with no entropy or tunnelling. They are for atoms that already lie as at that end, so the supply of a reactant isn't in them. A barrier under 0.15 eV has none, nor has a path with no top between its ends, or an end that is held or that lies over a dip. The isotope ratio is from the harmonic partition functions of the modes above. An error of 0.1 eV is a factor of 18 at 125 °C, and of 6 at 400 °C.", "forward at 125 °C": {"log10_per_second": {"HSE06": -9.5, "HISS": -13.1, "r²SCAN": -8.9}, "spread_in_decades": 4.2, "rate_over_that_with_D_for_every_moving_H": 2.0}, "forward at 400 °C": {"log10_per_second": {"HSE06": -0.1, "HISS": -2.2, "r²SCAN": 0.2}, "spread_in_decades": 2.4, "rate_over_that_with_D_for_every_moving_H": 1.6}, "reverse at 125 °C": {"log10_per_second": {"HSE06": -30.0, "HISS": -32.1, "r²SCAN": -28.0}, "spread_in_decades": 4.1, "rate_over_that_with_D_for_every_moving_H": 5.6}, "reverse at 400 °C": {"log10_per_second": {"HSE06": -12.2, "HISS": -13.5, "r²SCAN": -11.0}, "spread_in_decades": 2.5, "rate_over_that_with_D_for_every_moving_H": 2.8}}, "electrons_in_HSE06": {"gap of GaN, eV": 3.21, "start": {"iao_charges": {"H293": -0.18, "Si192": 1.31, "Ga28": 0.81, "Ga16": 0.83, "Ga18": 0.86, "N254": -1.08}, "localised orbitals over the valence edge of GaN": [{"eV": 3.02, "spin": "both", "filling": 0.0, "largest_shares": {"H293": 0.17, "Ga16": 0.14, "Ga18": 0.09, "N31": 0.05}}]}, "top": {"iao_charges": {"H293": 0.14, "Si192": 1.14, "Ga28": 0.66, "Ga16": 0.81, "Ga18": 0.82, "N254": -1.08}, "localised orbitals over the valence edge of GaN": [{"eV": 2.27, "spin": "both", "filling": 0.0, "largest_shares": {"H293": 0.18, "Ga16": 0.13, "N5": 0.1, "Ga28": 0.09}}]}, "end": {"iao_charges": {"H293": 0.33, "Si192": 1.12, "Ga28": 0.58, "Ga16": 0.77, "Ga18": 0.78, "N254": -1.08}, "localised orbitals over the valence edge of GaN": [{"eV": 2.71, "spin": "both", "filling": 0.0, "largest_shares": {"Ga18": 0.26, "Si192": 0.11, "Ga28": 0.1, "N4": 0.05}}]}}, "ends_in_HSE06": {"start": [{"atom": "H293", "bonds_angstrom": {"Si192": 1.639, "Ga28": 1.93}, "bond_angles_degrees": [117.6]}, {"atom": "Si192", "bonds_angstrom": {"H293": 1.639, "N254": 1.662, "N274": 1.72, "N244": 1.764}, "bond_angles_degrees": [103.6, 103.6, 105.7, 106.7, 111.2, 124.5]}, {"atom": "Ga28", "bonds_angstrom": {"N43": 1.888, "N10": 1.918, "H293": 1.93, "N3": 1.953}, "bond_angles_degrees": [98.9, 99.8, 106.0, 113.1, 114.6, 120.4]}, {"atom": "Ga16", "bonds_angstrom": {"N1": 1.813, "N31": 1.915, "N9": 1.925}, "bond_angles_degrees": [114.9, 116.4, 121.4]}, {"atom": "Ga18", "bonds_angstrom": {"N5": 1.807, "N33": 1.868, "N4": 1.883}, "bond_angles_degrees": [114.3, 119.1, 120.0]}, {"atom": "N254", "bonds_angstrom": {"Si192": 1.662, "Si209": 1.721, "Si190": 1.785}, "bond_angles_degrees": [108.7, 110.8, 120.6]}], "end": [{"atom": "H293", "bonds_angstrom": {"N5": 1.022}}, {"atom": "Si192", "bonds_angstrom": {"N254": 1.694, "N274": 1.743, "N244": 1.802, "Ga28": 2.717}, "bond_angles_degrees": [87.6, 93.9, 102.4, 108.0, 119.9, 140.4]}, {"atom": "Ga28", "bonds_angstrom": {"N43": 1.931, "N10": 1.977, "N3": 2.04, "Si192": 2.717}, "bond_angles_degrees": [88.7, 90.1, 106.3, 108.5, 113.7, 144.0]}, {"atom": "Ga16", "bonds_angstrom": {"N1": 1.828, "N31": 1.931, "N9": 1.939}, "bond_angles_degrees": [112.5, 113.8, 120.3]}, {"atom": "Ga18", "bonds_angstrom": {"N33": 1.87, "N4": 1.897, "N5": 1.915}, "bond_angles_degrees": [111.7, 111.8, 112.9]}, {"atom": "N254", "bonds_angstrom": {"Si192": 1.694, "Si209": 1.731, "Si190": 1.786}, "bond_angles_degrees": [109.8, 111.7, 118.4]}]}, "near_atoms_in_HSE06_angstrom": {"start": {"H293": [-1.08, -1.01, 0.24], "N5": [1.43, 1.04, 0.45], "Ga18": [1.27, -0.59, 1.2], "Si192": [-1.06, -1.14, -1.4], "N254": [-0.59, 0.34, -1.99], "Ga28": [-2.28, 0.28, 1.02], "Ga21": [0.15, 2.28, 0.99], "N3": [-1.61, 1.89, 0.15], "N274": [0.25, -2.21, -1.71], "Si209": [-1.54, 1.74, -1.7], "N244": [-2.75, -1.48, -1.8], "N43": [-2.13, 0.07, 2.89], "Ga23": [3.14, 1.55, 1.02], "Ga16": [-1.29, -3.36, 1.03], "Si190": [-0.22, 0.16, -3.73], "N259": [3.14, -0.88, -1.89], "N10": [-3.94, -0.33, 0.28], "N175": [-0.67, 2.87, -2.76], "N246": [-3.3, 1.52, -1.95], "Si219": [-3.9, -0.09, -1.5], "Si187": [-0.24, -2.92, -3.25], "N31": [-1.27, -3.01, 2.91], "N288": [1.19, 1.35, -4.04], "N258": [-0.06, -1.48, -4.31], "N279": [-1.91, 0.47, -4.23], "Si221": [-3.03, -3.28, -1.85], "N251": [-1.86, -3.58, -3.17]}, "top, those over 0.1 Å from the start": {"H293": [0.0, 0.0, 0.0], "N5": [1.29, 0.94, 0.47], "Ga18": [1.2, -0.72, 1.28], "Si192": [-0.99, -1.06, -1.29], "Ga28": [-2.17, 0.19, 0.96]}, "end, those over 0.1 Å from the start": {"H293": [1.37, 0.98, -0.59], "Ga18": [1.0, -0.7, 1.13], "Si192": [-1.03, -1.12, -1.25], "Ga28": [-2.1, 0.07, 0.94], "Ga16": [-1.29, -3.25, 1.0]}}, "other_routes_in_r²SCAN": ["Its top lies 0.12 eV over the given one's.", "Its top lies 0.17 eV over the given one's."], "run_times": ["r²SCAN relaxation in our DFT code (292 atoms): 60 s on 16 vCPUs (AMD EPYC).", "r²SCAN single point with a search for lower states in our DFT code (292 atoms): 124 s on 16 vCPUs (AMD EPYC).", "sketches of the reaction's routes from a model of springs: 4 s on 2 vCPUs (AMD EPYC).", "searches for saddles and their ends with a learned potential, and not DFT (292 atoms): 40 s on one shared H100.", "r²SCAN single point in our DFT code, 4 runs (292 atoms): 84 to 103 s each on 16 vCPUs (AMD EPYC 9755, Intel Xeon 6975P-C).", "r²SCAN relaxation of a reaction's end in our DFT code, 8 runs (292 atoms): 126 to 301 s each on 16 vCPUs (Intel Xeon, Intel Xeon 6975P-C, Intel Xeon Platinum 8488C).", "r²SCAN elastic band in our DFT code, 3 runs (292 atoms): 766 to 1,504 s each on 16 vCPUs (AMD EPYC, Intel Xeon).", "r²SCAN relaxation of a reaction's end in our DFT code, 2 runs (292 atoms): 10 to 11 s each on one H100.", "r²SCAN elastic band in our DFT code (292 atoms): 36 s on one H100.", "r²SCAN single point with a search for lower states in our DFT code, 3 runs (292 atoms): 12 to 15 s each on one H100.", "HSE06 relaxation in our DFT code (292 atoms): 520 s on 16 vCPUs (AMD EPYC).", "HSE06 single point with a search for lower states in our DFT code (292 atoms): 599 s on 32 vCPUs (AMD EPYC).", "HSE06 relaxation of a reaction's end in our DFT code, 2 runs (292 atoms): 14 to 16 s each on one H100.", "HSE06 elastic band in our DFT code (292 atoms): 108 s on one H100.", "HSE06 single point with a search for lower states in our DFT code, 3 runs (292 atoms): 39 to 43 s each on one H100.", "HISS single point with a search for lower states in our DFT code, 3 runs (292 atoms): 55 to 84 s each on one H100.", "HISS single point with a search for lower states in our DFT code (292 atoms): 620 s on 32 vCPUs (AMD EPYC).", "r²SCAN displacements of hydrogen in our DFT code, 3 runs (292 atoms): 183 to 794 s each on 16 vCPUs (AMD EPYC 9R45, Intel Xeon, Intel Xeon 6975P-C)."]}